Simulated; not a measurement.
{"formula": "Sc6Sn5", "space_group": "Ibam", "property": "plasma frequency and Fermi velocity", "method": {"name": "r²SCAN", "program": "The DFT code and BoltzTraP2 26.3.1", "known_error": "In our tests on 28 metals, its plasma frequencies missed the measured ones by 13% in the median and were mostly too high, most of all in the magnets Fe and FeSn, at 1.7 and 2.6 times the measured."}, "notes": ["BoltzTraP2 interpolated the bands from 520 irreducible k-points. The sums over the Fermi surface are at 300 K, without spin–orbit coupling. The plasma frequency is Drude's, unscreened. All electrons are taken to have one mean free path λ, which isn't calculated. Correlations that make electrons heavier are left out."], "values": {"plasma_frequency_eV": 1.5, "rms_fermi_velocity_1e5_m_per_s": 1.68, "resistivity_times_mean_free_path_1e-16_ohm_m2": 41.8, "lowest_plasma_frequency_eV": 1.39, "highest_plasma_frequency_eV": 1.64, "resistivity_times_mean_free_path_along_best_axis_1e-16_ohm_m2": 38.5, "resistivity_times_mean_free_path_along_worst_axis_1e-16_ohm_m2": 45.0}, "structure": {"cell": {"a": 8.852, "b": 19.078, "c": 6.089}, "sites": [["Sc", "8g", 0, 0.3061, 0.25], ["Sc", "8j", 0.1153, 0.1417, 0], ["Sc", "8j", 0.238, 0.4388, 0], ["Sn", "4a", 0, 0, 0.25], ["Sn", "8j", 0.0969, 0.5728, 0], ["Sn", "8j", 0.1963, 0.7924, 0]], "relaxed_in": "r²SCAN", "starting_structure": "a calculated one from the Materials Project"}, "ground_state": {"method": "r²SCAN", "program": "dft", "energy_above_hull_meV_per_atom": 0, "magnetic_order": "none"}, "notes_on_the_results": {"notes": ["The plasma frequency is 1.64 eV along c, 1.47 along a and 1.39 along b, with a root mean square of 1.50. On their own k-mesh, these sums have 0.72 states per eV and atom at the Fermi level.", "The resistivity times λ is 38.5 × 10⁻¹⁶ Ω m² along c, 42.4 along b and 45.0 along a, with a harmonic mean of 41.8."]}, "run_times": {"this_property": ["r²SCAN single point with band energies, 7 runs (22 atoms, 96 k-points): from 16 s (bands at 31 k-points) to 3.6 min (bands at 520 k-points) on 16 vCPUs, summing to 9.5 min.", "BoltzTraP2, band interpolation and Boltzmann transport, 4 runs (22 atoms): from 2 s (9 bands, 31 irreducible k-points) to 3 s (10 bands, 520 irreducible k-points) on 4 vCPUs (Intel Xeon), summing to 11 s.", "Together these used 2.5 vCPU-hours."]}}